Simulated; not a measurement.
{"formula": "Sr3V2O3S4", "space_group": "P6_3", "property": "band gap", "method": {"name": "HSE06, without phonons or spin–orbit coupling", "program": "dft", "known_error": "In our tests on seven magnetic oxides of Ti or V, HSE06's gap was 0.9 to 2.2 eV wider than the measured one."}, "notes": ["The least direct gap is taken within one spin.", "HSE06's band edges were sought on its k-mesh, at points where the ground state's bands lie at or near their edges, and where its own levels pointed to a narrower gap. So a place that symmetry doesn't fix is usually taken from those bands, and is only rough.", "HSE06 can hold up moments and open a false gap in a compound that is really a metal, as many with one d electron or a mixed valence are.", "Coordinates of k are in the reciprocal axes of the conventional cell.", "The remaining notes are on the crystal's structure and ground state.", "r²SCAN can choose the wrong magnetic order, or give one to a crystal that really has none."], "caution": "The crystal's structure or ground state is in some doubt; see the notes after the results.", "values": {"band_gap_eV": 2.04, "gap_type": "indirect, but nearly direct", "valence_top_at": "near k = (0.4, 0.2, 0.5)", "conduction_bottom_at": "M", "least_direct_gap_eV": 2.06, "least_direct_gap_at": "L"}, "structure": {"cell": {"a": 9.676, "c": 5.894}, "sites": [["Sr", "6c", 0.0643, 0.378, 0], ["V", "2a", 0, 0, 0.2733], ["V", "2b", "1/3", "2/3", 0.6319], ["O", "6c", 0.1491, 0.6109, 0.7332], ["S", "2b", "1/3", "2/3", 0.256], ["S", "6c", 0.0357, 0.2198, 0.5238]], "relaxed_in": "r²SCAN", "starting_structure": "a guess, made by putting other elements into another crystal's structure, and relaxing or resizing it with learned potentials"}, "ground_state": {"method": "r²SCAN", "program": "dft", "energy_above_hull_meV_per_atom": 0, "band_gap_eV": 0.27, "magnetic_order": "ferromagnetic", "kind_of_order_is_decided_in_this_method": false}, "notes_on_the_results": {"notes": ["Both edges belong to the majority spin.", "HSE06 was started in more than one way, since it can stay in whichever state of an open shell it begins with.", "The run that is given began from a filling of the orbitals that a search in PBEsol+U had found, with a U on the d or f orbitals in its semilocal first stage alone.", "It ends 1.2 meV per atom below the state that HSE06 reaches from r²SCAN's moments alone, on the same structure, though in another build of the DFT code.", "That state wasn't tested for stability, and a still lower one, with another gap, may exist.", "Its orbitals have less symmetry than the structure, which wasn't relaxed in that state.", "A distortion would probably widen the gap, and an edge may lie at only some of the k-points that the structure makes equivalent.", "Another state of the electrons lies only 1.2 meV per atom above this one in HSE06, and has a gap of about 1.7 eV, so the result hangs on a very small difference in energy.", "The remaining notes are on the crystal's structure and ground state.", "The magnetic order is undecided, since the lowest states are too close to rank with confidence.", "A distortion to a lower symmetry shifts atoms by up to 0.01 Å, which is averaged out in the structure that is given."]}, "run_times": {"this_property": ["HSE06 single point with band energies (24 atoms, 20 k-points, bands at 9 k-points, spin-polarised): 4.1 min on 16 vCPUs (AMD EPYC).", "PBEsol+U single point (24 atoms, 9 k-points, spin-polarised): 24 s on 4 vCPUs (Intel Xeon).", "PBEsol+U single point (24 atoms, 9 k-points, spin-polarised): 24 s on 16 vCPUs (Intel Xeon).", "PBEsol+U search for the lowest filling of the orbitals (24 atoms, 9 k-points, spin-polarised, light settings): 8.1 min on 4 vCPUs (Intel Xeon).", "HSE06 single point with band energies (24 atoms, 20 k-points, bands at 10 k-points, spin-polarised): 21 min on 32 vCPUs (Intel Xeon).", "Together these used 13 vCPU-hours."]}}